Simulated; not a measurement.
{"formula": "Zr4Ru2N", "space_group": "Fd-3m", "property": "relaxed structure and formation energy", "method": {"name": "r²SCAN", "program": "dft", "known_error": "On alloys and other crystals with few anions or none in our tests, it missed measured formation enthalpies by 0.05 eV per atom and volumes by 1.5% on average. Its competing phases and elements may have used one too. Put on one zero, their energies agreed within 0.13 meV per atom in nine of ten, but about one magnetic run in fifty ended in another state."}, "notes": ["A learned potential took the relaxation's first steps, and DFT finished it. No distortion of lower symmetry was looked for, except any that an order of spins or orbitals brings, so the crystal may be unstable against one.", "The hull is built from a list of measured and predicted phases of these elements, in the same method. Most of those were relaxed by a learned potential and then loosely by DFT, which in a few left the potential's cell as it was.", "In our tests the cohesive energies of 22 transition metals missed by 0.4 eV per atom on average, and a compound carries its elements' errors in proportion.", "The states at the Fermi level are averaged over about 0.1 eV.", "A label such as Zr1 counts that element's sites, in the structure's order.", "The formation energy is relative to ω-Zr (lower in r²SCAN than its usual form), hcp Ru and N₂ molecules.", "Our list of phases has no other structure of this formula, so none was compared."], "structure": {"origin_choice": 2, "cell": {"a": 12.362}, "sites": [["Zr", "16c", 0, 0, 0], ["Zr", "48f", 0.4409, 0.125, 0.125], ["Ru", "32e", 0.2119, 0.2119, 0.2119], ["N", "16d", 0.5, 0.5, 0.5]], "relaxed_in": "r²SCAN", "before_relaxation": {"source": "a calculated one from the Materials Project", "space_group": "Fd-3m", "origin_choice": 2, "cell": {"a": 12.441}, "sites": [["Zr", "16c", 0, 0, 0], ["Zr", "48f", 0.4408, 0.125, 0.125], ["Ru", "32e", 0.212, 0.212, 0.212], ["N", "16d", 0.5, 0.5, 0.5]]}}, "values": {"formation_energy_eV_per_atom": -0.939, "energy_above_hull_meV_per_atom": 64, "cohesive_energy_eV_per_atom": 6.67, "band_gap_eV": 0.0, "states_at_fermi_level_per_eV_per_atom": 0.36, "unenhanced_sommerfeld_coefficient_mJ_per_K2_per_mol_of_atoms": 0.86, "density_g_per_cm3": 8.17, "volume_Å3_per_atom": 16.87, "magnetic_order": "none", "dimensions_of_bonding": 3, "is_polar": false, "nearest_neighbours_Å": {"Zr–N": 2.3, "Zr–Ru": 2.7}, "neighbours": {"Zr1": "6 Ru at 2.70 Å and 6 Zr at 3.22 Å [icosahedron]", "Zr2": "2 N at 2.30 Å (143° apart), 4 Ru (2 at 2.86 and 2 at 3.21 Å) and 10 Zr (6 at 3.22 and 4 at 3.30 Å)", "Ru": "9 Zr (3 at 2.70, 3 at 2.86 and 3 at 3.21 Å) and 3 Ru at 3.04 Å", "N": "6 Zr at 2.30 Å [NZr₆ octahedron]"}, "lowest_mixture_of_other_formulas": [{"formula": "ZrRu", "space_group": "Pm-3m", "share_of_atoms": 0.571, "formation_energy_eV_per_atom": -0.72, "structure_is_from": "the Materials Project"}, {"formula": "Zr2N", "space_group": "P4_2/mnm", "share_of_atoms": 0.429, "formation_energy_eV_per_atom": -1.38, "structure_is_from": "the Materials Project"}], "energy_above_that_mixture_meV_per_atom": 64}, "notes_on_the_results": {"notes": ["The relaxed crystal is itself among the listed phases, one from the Materials Project, and the Materials Project or the COD lists a sample in its space group.", "No lower state came from starting with parallel spins."]}, "run_times": {"relaxation_and_ground_state": ["The learned potential PET-MAD, first guess at the structure, which DFT may not use (28 atoms): 12 s on 4 vCPUs (Intel Xeon).", "r²SCAN single point, 4 runs (28 atoms): from 13 s (4×4×4 k-mesh, light settings) to 27 s (4×4×4 k-mesh, spin-polarised, light settings) on 4 vCPUs (AMD EPYC), summing to 88 s.", "r²SCAN single point (28 atoms, 6×6×6 k-mesh): 13 s on 16 vCPUs (AMD EPYC).", "r²SCAN relaxation (28 atoms, 5×5×5 k-mesh, 4 steps): 13 s on 16 vCPUs (AMD EPYC).", "r²SCAN single point with band energies (28 atoms, 5×5×5 k-mesh, bands at 32 k-points): 18 s on 16 vCPUs (AMD EPYC).", "Together these used 18 vCPU-minutes."]}}